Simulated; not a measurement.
{"step": "RuCp2* + H* → Ru(Cp)* + CpH*", "abbreviations": {"CpH": "cyclopentadiene, C5H6", "Cp": "cyclopentadienyl, C5H5"}, "face": "RuAl(100)", "about": "Part of a network of reactions for the thermal atomic layer deposition of RuAl on itself. The slab was cut from the crystal at rev-vdW-DF2's lattice (a = 2.993 Å), and is 8.8 Å thick, with its lowest 57% of atoms held and Al outermost. In rev-vdW-DF2 it had the lowest surface energy of 8 endings of 5 low-index faces that aren't polar, each in its smallest cell, at chemical potentials midway between those of the film's equilibria with its two neighbouring solids. In rev-vdW-DF2's tests of this slab with Cl, CO and an adatom, a finer k-mesh than the energies' moved an energy of adsorption by up to 0.02 eV (0.9%), a wider cell (where the site was the same) by 0.02 eV (0.9%), and more held layers by 0.02 eV (1.2%), where the percentages are of those energies' mean size.", "method": "Plane-wave PAW DFT in our DFT code. rev-vdW-DF2 made the structures and vibrations, from starts that learned potentials proposed, and r²SCAN+rVV10, optB88-vdW and RPBE are single points on those structures. optB88-vdW is close kin to rev-vdW-DF2, so their agreement shows little, and RPBE has no dispersion, so it binds large fragments too weakly. A star marks what is adsorbed. Each fragment is alone in its cell on a clean face, where a film that grows is crowded and rough. Energies are electronic, with no zero-point energy unless they say so. The slab is Al72Ru54, with its lowest 72 atoms held, in a cell of 1.61 nm² by 30 Å, with a dipole correction. Its k-mesh is 2×2 shifted for structures and 3×3 for energies, which are extrapolated from a Gaussian smearing of 0.2 eV. Each energy had a search for lower electronic states. rev-vdW-DF2's also tested for a magnet, and the other methods have spin only where it found one. Wavenumbers are with the slab held still, so by the reduced mass the stretch of a bond to one of its atoms is too low, by up to about half where that atom is much the lighter. Reactants and products are each at their lowest found, and apart, from runs that aren't among those timed here. For a metal complex that any cycle doses, a whole silane, H2, O2, O3 and N2O, that is only among the forms in which it lands from the gas. Atoms count as bonded within 1.22 times the sum of their covalent radii plus 0.1 Å, and hollows of different stacking aren't told apart.", "search": "The learned potential PET-MAD began 64 scans, and refined the lowest. Another learned potential climbed from 32 copies of the lowest tops. DFT tried 4 of the lowest paths, and a lower one may exist. Moves between sites and conformers are taken to be faster than the step. One calculator jumped between all these structures, which is the likely cause of any warning on its trajectory's energy.", "known_errors": ["Against 15 barriers of small molecules on Ru, Rh, Ir and NiAl, derived from measurements (three are those of functionals that match molecular beams, one of them RPBE), the mean absolute error was 0.41 eV (46% of the mean size) in rev-vdW-DF2, 0.50 (55%) in r²SCAN+rVV10, 0.35 (39%) in optB88-vdW and 0.16 (18%) in RPBE. On average rev-vdW-DF2 put the 7 from the gas 0.56 eV (77%) too low, the 5 splittings on the surface 0.29 eV (31%) too low and the 3 recombinations 0.28 eV (22%) too high. In rev-vdW-DF2, 29 differences between them of over 0.2 eV (0.87 on average) were 58% off, and 86% had the right sign. So rev-vdW-DF2 missed our pass mark (0.2 eV and 25%, with differences under 50% off and 85% right in sign). RPBE met it. Trends between faces are barely tested. No measured case had a halogen, a precursor or a large ligand, or was on Mo or a silicide.", "In all 26 whole reactions that were checked against tabulated enthalpies (of metal halides, carbonyls and RuO₄), all four methods put the way from the gaseous precursor to the film too far uphill, by a mean 1.6 to 1.9 eV a molecule (47% to 57% of the mean size). Their spread doesn't show this error, and how it's shared among the steps is unknown.", "A random 162 steps were searched again on PET-MAD alone, about three times as hard and from another seed. In rev-vdW-DF2 its top was over 0.1 eV lower (about 14% of a typical barrier) in 24, and that much higher in 11. Only 10 of the lower ones were converged saddles that lead to the products, and those were at most 0.5 eV lower.", "As a test of the program alone, VASP made r²SCAN+rVV10 single points on the same structures for 1099 steps of smaller fragments without spin. Its barriers differed from our DFT code's by a mean 0.004 eV (0.6% of their mean size), and by at most 0.03."], "outcome": "On the lowest proposed path DFT couldn't converge this step's saddle, so the barrier is only an estimate, which may be too high or too low. The top is no stationary point: DFT relaxed it with its reacting coordinates held where PET-MAD's path was highest, and with springs on any other bond within the adsorbate that was about to part. ", "reaction_energy_eV": {"rev-vdW-DF2": -1.95, "r²SCAN+rVV10": -1.71, "optB88-vdW": -2.0, "RPBE": -1.42, "range": "0.58 eV, 33% of their mean size (0.29 eV without RPBE)", "signs": "agree"}, "in_rev-vdW-DF2": {"apart": {"RuCp2*": "no bond to the slab", "H*": "H to 1 Al", "Ru(Cp)*": "Ru to 4 Al and 1 Ru", "CpH*": "C to 1 Al (×4)"}, "at_the_top": {"bonds_to_the_slab_Å": {"C6–Al(s)": [2.12], "C8–Al(s)": [2.07], "C10–Al(s)": [2.1], "H22–Ru(s)": [1.68]}, "own_bonds_Å": {"C2–C4": 1.37, "C4–C6": 1.46, "Ru1–C8": 2.27, "C6–C8": 1.55, "Ru1–H9": 1.73, "C8–H9": 1.24, "Ru1–C10": 2.36, "C2–C10": 1.49, "C8–C10": 1.54, "Ru1–H11": 1.89, "C10–H11": 1.18, "Ru1–C12": 2.19, "Ru1–C14": 2.13, "C12–C14": 1.44, "Ru1–C16": 2.13, "C14–C16": 1.44, "Ru1–C18": 2.17, "C16–C18": 1.44, "Ru1–C20": 2.18, "C12–C20": 1.43, "C18–C20": 1.44}, "bader_charge_e": -2.13, "bader_charges_e": {"Ru1": 0.48, "C2": -0.17, "C4": -0.1, "C6": -0.49, "C8": -0.63, "C10": -0.56, "C12": -0.11, "C14": -0.09, "C16": -0.09, "C18": -0.1, "C20": -0.09}, "work_function_eV": {"clean": 3.39, "with_it": 3.31}, "d_band_centre_of_the_bonded_atoms_when_clean_eV": -1.23, "largest_move_of_a_slab_atom_Å": 0.19, "wavenumbers_cm-1": "20 35 41 72 84 98 119 192 236 279 311 359 395 398 440 511 549 554 607 616 651 655 693 741 767 782 788 790 793 797 803 810 857 860 877 888 937 978 979 1002 1026 1032 1035 1070 1090 1199 1234 1286 1313 1330 1336 1386 1390 1471 1553 1658 1824 2214 2965 3064 3089 3123 3129 3136 3147 3153"}}, "notes": ["RuCp2* is taken as it lands from the gas, with no full bond from its Ru to the slab. A form with one may be much lower, and may be the one in which it lands on another face.", "Whatever has over nine atoms other than H is in a wider cell than the rest. Each energy is taken against its own cell's clean slab."], "run_times": ["a search for a fragment's poses with the learned potential PET-MAD (147 atoms): 1,067 s on 16 vCPUs (AMD EPYC).", "a search for a step's saddles with the learned potential PET-MAD (148 atoms): 8,808 s on 16 vCPUs (AMD EPYC).", "rev-vdW-DF2 search for a saddle and its ends in our DFT code, with the learned potential PET-MAD choosing the steps (148 atoms): 7,346 s on 16 vCPUs (AMD EPYC).", "rev-vdW-DF2 relaxation of a slab in our DFT code (126 atoms): 84 s on 16 vCPUs (AMD EPYC).", "rev-vdW-DF2 single point on a slab in our DFT code, with a search for lower electronic states, 3 runs (126 to 148 atoms): 59 to 670 s each on 16 vCPUs (AMD EPYC).", "r²SCAN+rVV10 single point on a slab in our DFT code, with a search for lower electronic states, 2 runs (126 to 148 atoms): 273 to 539 s each on 16 vCPUs (AMD EPYC, Intel Xeon).", "optB88-vdW single point on a slab in our DFT code, with a search for lower electronic states, 2 runs (126 to 148 atoms): 100 to 194 s each on 16 vCPUs (AMD EPYC).", "RPBE single point on a slab in our DFT code, with a search for lower electronic states, 2 runs (126 to 148 atoms): 68 to 97 s each on 16 vCPUs (AMD EPYC).", "searches for saddles and their ends with a learned potential, and not DFT (148 atoms): 24 s on one shared H100.", "rev-vdW-DF2 force constants of an adsorbate by finite differences in our DFT code, 4 runs (148 atoms): 1,159 to 1,753 s each on 16 vCPUs (AMD EPYC)."]}